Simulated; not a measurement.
{"formula": "Cd2OTe", "space_group": "I-42d", "property": "elastic stiffness", "method": {"name": "r²SCAN, from the stresses under strains of about 2% with the atoms relaxed, at 0 K", "program": "dft", "known_error": "In our tests of r²SCAN on semiconductors and insulators without moments, the bulk modulus was typically 6% from the measured one (167 crystals), and the shear modulus 4%, mostly too high (57)."}, "notes": ["The constants are the independent ones, in Voigt's notation, with x along a and y in the plane of a and b.", "The first three moduli are a polycrystal's, as Hill's means of Reuss's and Voigt's bounds, and they give the sound speeds and the Debye temperature. The hydrostatic bulk modulus is a single crystal's, in the limit of zero pressure. The minimum conductivity is Cahill's estimate of what vibrations alone would carry in the same solid fully disordered, at high temperature, and isn't the crystal's.", "An elastically stable crystal can still have unstable vibrations.", "The values leave out spin–orbit coupling.", "The remaining notes are on the crystal's structure and ground state.", "The gap of an oxide of Zn, Cd, In or tetravalent Sn in r²SCAN is often half the real one."], "caution": "Some of these results are doubtful; see the notes after them.", "values": {"bulk_modulus_GPa": 66.3, "shear_modulus_GPa": 14.8, "young_modulus_GPa": 41.3, "poisson_ratio": 0.4, "elastically_stable": true, "elastic_constants_GPa": {"C11": 75.6, "C12": 59.2, "C13": 62.1, "C33": 79.3, "C44": 27.5, "C66": 14.5}, "density_g_per_cm3": 6.43, "hydrostatic_bulk_modulus_GPa": 66.2, "bulk_modulus_bounds_GPa": [66.2, 66.4], "shear_modulus_bounds_GPa": [12.6, 17.0], "universal_anisotropy_index": 1.8, "bulk_over_shear_modulus": 4.48, "young_moduli_along_x_y_z_GPa": [22.8, 22.8, 22.1], "linear_compressibilities_along_x_y_z_per_TPa": [5.78, 5.78, 3.56], "longitudinal_sound_speed_km_per_s": 3.66, "transverse_sound_speed_km_per_s": 1.52, "mean_sound_speed_km_per_s": 1.72, "debye_temperature_K": 178, "minimum_lattice_thermal_conductivity_W_per_m_K": 0.45}, "structure": {"cell": {"a": 5.796, "c": 11.328}, "sites": [["Cd", "8d", 0.1557, 0.25, 0.125], ["O", "4a", 0, 0, 0], ["Te", "4b", 0, 0, 0.5]], "relaxed_in": "r²SCAN", "starting_structure": "a calculated one from the Alexandria database"}, "ground_state": {"method": "r²SCAN", "program": "dft", "energy_above_hull_meV_per_atom": 125, "magnetic_order": "none"}, "notes_on_the_results": {"notes": ["The crystal is so anisotropic that its polycrystal's shear modulus, and what follows from that, is only a rough guide."]}, "run_times": {"this_property": ["r²SCAN relaxation in a fixed cell for the elastic constants, 2 runs (8 atoms, 12×12×12 k-mesh): 3.0 min (5 steps) and 3.1 min (6 steps) on 16 vCPUs (AMD EPYC).", "r²SCAN relaxation in a fixed cell for the elastic constants, 2 runs (8 atoms, 12×12×12 k-mesh): 5.9 min (5 steps) and 6.4 min (6 steps) on 4 vCPUs (AMD EPYC 9R45).", "Together these used 2.4 vCPU-hours."]}}